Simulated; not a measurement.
{"formula": "Y2HfPt2", "space_group": "P4/mbm", "property": "optical response and colour of a metal", "method": {"name": "r²SCAN", "program": "dft", "known_error": "In our tests on 21 metals, its reflectance near 633 nm missed the measured one by 4 percentage points in the median, but by 19 to 28 in copper, TiN and AuAl₂, and in an earlier test by 38 in VN."}, "notes": ["The spectrum is that of independent particles, without local fields or spin–orbit coupling. The free electrons' damping isn't calculated, but taken as 0.1 eV. The transitions between bands are smeared by 0.1 eV, and their lifetimes, which would smooth peaks and dips, are left out.", "A reflectance is a flat surface's at normal incidence, and the colour is that of its mirror reflection in daylight. They and ε are means over polarisations. The film is free-standing and has that mean ε, and the sunlight is AM1.5G. The sphere is far smaller than the wavelength, and a value for a range is a mean over photon energy. The dip is the lowest clear local minimum from 390 to 750 nm, and its place is only rough.", "The lowest plasmon is taken as the first energy at which ε₁ rises through zero with an ε₂ under 2, or under 5 if that zero is sharp. The strongest peak of energy loss can lie far higher. Over 8 eV ε₁ often grazes zero, so the plasmon can be many eV wide, and another zero could have counted. Its energy hasn't been tested against measurement."], "structure": {"cell": {"a": 7, "c": 4.585}, "sites": [["Y", "4g", 0.17, 0.67, 0], ["Hf", "2b", 0, 0, 0.5], ["Pt", "4h", 0.3597, 0.8597, 0.5]], "relaxed_in": "r²SCAN", "starting_structure": "a calculated one from the Alexandria database"}, "values": {"unscreened_plasma_energy_of_free_electrons_eV": 3.23, "least_unscreened_plasma_energy_over_polarisations_eV": 3.03, "polarisation_of_plasmon_and_onset": "none, as they are those of the mean ε", "lowest_plasmon_eV": 12.22, "interband_onset_eV": null, "reflectance_percent": {"450 nm": 50, "550 nm": 55, "633 nm": 55, "650 nm": 54}, "permittivity_at_633_nm": {"ε1": 0.41, "ε2": 22}, "dip_in_reflectance": {"wavelength_nm": 400, "reflectance_percent": 39}, "interband_ε2": {"0.5 eV": 52, "0.75 eV": 31, "1 eV": 34, "1.25 eV": 31, "1.5 eV": 22, "2 eV": 21, "3 eV": 9.5, "5 eV": 8.8}, "colour_CIELAB": {"L*": 79, "a*": -2, "b*": 5, "C*": 6}, "sunlight_absorbed_by_an_opaque_piece_percent": 44, "daylight_through_a_10_nm_film_percent": 24, "width_of_hyperbolic_range_eV": 0.0, "absorption_of_a_small_sphere_in_water_um2_per_um3": {"400 to 700 nm": 19, "700 to 1350 nm": 5.6}, "mean_interband_ε2_from_800_to_2500_nm": 33}, "ground_state": {"method": "r²SCAN", "program": "dft", "energy_above_hull_meV_per_atom": 97, "magnetic_order": "none"}, "notes_on_the_results": {"notes": ["The free electrons' plasma energy is 3.23 eV (3.3 across c and 3.0 along c). The mean ε₁ first rises through zero at 0.79 eV, but with an ε₂ of 33 that is too damped to count as a plasmon. The lowest zero that is sharp, or has little loss, is the plasmon at 12.22 eV.", "The mean ε₂ of the transitions between bands is already over 1 at 0.3 eV, the lowest energy that is looked at, so no onset is given. A clear window, in which it stays under 1 just above the plasmon, is looked for only where the plasmon lies under 5 eV.", "At 633 nm, by axis, ε is 2.3 + 24i across c and −3.3 + 16i along c.", "Between 0.5 and 5 eV, a small sphere of it in water absorbs with its most prominent peak at 2.92 eV, where its cross-section for each volume is 30 μm² per μm³ and ε is 0.30 + 5.2i for the polarisation that absorbs most. By 5 eV that cross-section has risen further, to 54. The sphere's plasmon needs ε₁ near −3.5 and a small ε₂.", "From 3.33 eV to 5.32 eV, ε₁ is negative for one polarisation and positive for another, and that is the widest of several such stretches. But to count as hyperbolic it has to be larger in size than ε₂ in both, and no such range is 0.05 eV wide. Within that stretch it comes nearest at 4.24 eV, where ε is −2.5 + 9.4i across c and 4.4 + 6.6i along c."]}, "run_times": {"this_property": ["r²SCAN single point with independent-particle optics (10 atoms, 252 k-points, 63-point k-mesh for the optics, 200 bands, k·p interpolation between the k-points): 87 s on 4 vCPUs (Intel Xeon)."]}}